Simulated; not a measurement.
{"property": "adsorption energy", "adsorbate": "MeSO3H", "adsorbate_name": "methanesulfonic acid", "adsorbate_formula": "CH4O3S", "surface": "bare Ru(0001)", "series": ["Adsorption of MeSO3H on the close-packed faces of bare metals, changing the metal", "Adsorption of MeSO3H on the metals, nitrides and oxides that meet in selective deposition, changing the surface", "Adsorption of MeSO3H on Ru(0001), changing how the surface is ended"], "definition": "The energy of the slab with one adsorbate, less those of the relaxed clean slab and the free adsorbate, so that a negative one means binding. It has no zero-point, thermal or spin–orbit term.", "method": "Plane-wave PAW DFT, with a dipole correction and Gaussian smearing of 0.2 eV, extrapolated to none. r²SCAN+rVV10 relaxed the slabs at a cutoff of 570 eV with a shifted 2×2 mesh, and their energies are single points with a shifted 3×3 mesh. rev-vdW-DF2 and vdW-DF2 each relaxed the lowest structure and its references again, with no search of its own (so a looser form may be lower in it) and with the slab scaled to its own lattice, at 510 eV (570 for vdW-DF2). The free adsorbate is in a box, at Γ with 0.01 eV of smearing, relaxed from a conformer that the learned potential OrbMol chose. The DFT code's cutoffs are the middle of a smooth edge, and its single points have its search for lower electronic states. The slab's runs have no spin.", "slab": "The slab was cut from the bulk crystal, with 4 atomic layers. The lowest 2 are held at the bulk's places. Its cell has 64 Ru, and one adsorbate on one side, which is 0.99 per nm².", "search": "The learned potential PET-MAD with D3 and another learned potential proposed poses from 240 starts and 48 further moves. DFT took a few steps in 10 trials, and went on to relax 3. The search was for the whole molecule, and didn't look for its reactions, whose products may lie much lower. Starts were put in contact, so a barrier may lie between the gas and a structure here.", "known_errors": "Against 16 measured energies of NH₃ and small organic molecules on Cu, Ag, Au and Pt, r²SCAN+rVV10 failed our check. It missed them by 0.22 eV on average (31% of their mean), always binding too strongly, and changes between like cases by 0.22 eV (42%). The other methods' errors in the energies were 11% in rev-vdW-DF2, 34% in vdW-DF2 and 55% in RPBE (4 cases). Against the RPA on its own structures, on Cu, Ru, Mo and TiN, r²SCAN+rVV10 bound molecules more strongly by 0.42 eV on average (44%, in 38 cases), and atoms and radicals by 0.45 eV (12%, in 17). rev-vdW-DF2 did so by 21% and 13%. In 70 random cases, two searches that were at least as thorough as this one differed by over 0.05 eV in five (by up to 1.2 eV, or about 50%), and in a sixth only one of them found a minimum with the molecule whole. So a lower structure is missed in a few per cent or more. In 25 cases, 1.3 to 2 times the area moved the energy by 0.02 eV on average (1%), and 0.19 at most. On ten metallic faces two more held layers moved CO's and O's energies by 0.06 eV on average (2%), and by 0.13 at most.", "adsorption_energy_eV": {"r²SCAN+rVV10": -1.14, "rev-vdW-DF2": -0.88, "vdW-DF2": -0.57}, "agreement": "The 3 functionals agree on the sign. They span 0.57 eV, or 50% of r²SCAN+rVV10's value.", "lower_product_from_another_start": {"about": "So in r²SCAN+rVV10 the whole adsorbate is at best metastable. The barrier to this wasn't calculated and may be high, and other products may lie lower.", "binding": "It is split into CH3O2S (bonded to the surface's Ru) and OH (bonded to the surface's Ru). Within the adsorbate 1 S–O bond opened.", "energy_from_the_same_zero_eV": {"r²SCAN+rVV10": -3.21, "rev-vdW-DF2": -2.93, "vdW-DF2": -2.46}}, "log10_of_the_desorption_rate_per_s": {"about": "Only an estimate, which takes the binding energy for the barrier. Its prefactor of 1e16 per second is assumed, and could be off by two or three powers of ten. Each 0.1 eV of error in the energy is about another, and r²SCAN+rVV10 mostly binds too strongly, so the true rate is probably higher, and may lie outside the range. A reaction may come first.", "150 °C": {"r²SCAN+rVV10": 2, "range_over_the_functionals": [2, 9]}, "300 °C": {"r²SCAN+rVV10": 6, "range_over_the_functionals": [6, 11]}}, "in_r²SCAN+rVV10": {"geometry": {"about": "A bond here is a distance within 0.4 Å of the sum of two covalent radii, or 0.3 Å with H.", "binding": "2 of its O are each bonded to 1 Ru of the surface.", "bonds_to_the_surface": {"adsorbate O (which had bonds to 1 S) to surface Ru": {"ang": [2.29, 2.31], "bond_index_ICOBI": [0.17, 0.16]}}, "height_of_its_lowest_O_over_the_outermost_Ru_ang": 2.31, "its_most_changed_bonds_free_and_adsorbed_ang": {"O–H": [[0.967, 1.022]], "S–O": [[1.607, 1.555], [1.424, 1.454], [1.432, 1.453]], "S–C": [[1.766, 1.751]]}, "largest_move_in_the_slab_but_for_H_ang": {"Ru": 0.06}, "shortest_distance_to_its_periodic_images_ang": 7.86}, "parts_of_the_energy_eV": {"straining_the_slab": 0.07, "straining_the_adsorbate": 0.22, "joining_the_two_in_those_shapes": -1.43}, "rVV10's_term_within_the_whole_eV": -0.44, "bader_charges_e": {"net_on_the_adsorbate's_atoms": -0.06, "at_its_closest_bonds_before_and_after": {"adsorbate O (which had bonds to 1 S)": [-1.37, -1.37], "surface Ru": [-0.06, 0.1]}}, "dipole_of_the_free_adsorbate_debye": 3.8, "work_function_clean_and_covered_eV": [5.15, 3.54], "d_band_centre_of_the_clean_site_from_the_fermi_level_eV": {"Ru": -1.59}, "other_relaxed_structures": [{"binding": "1 of its O is bonded to 1 Ru of the surface.", "closest_bonds": ["adsorbate O (which had bonds to 1 S) to surface Ru, 2.21 Å"], "energy_from_the_same_zero_eV": -1.04}], "structure": {"about": "In Å, from the slab's nearest atom, with z along the outward normal.", "cell_ang": [[10.788, 0.0, 0.0], [-5.394, 9.343, 0.0], [0.0, 0.0, 27.0]], "adsorbate": ["C 0.81 -1.08 4.58", "S 0.32 -1.31 2.91", "O 0.21 -0.01 2.28", "O 1.24 -2.26 2.31", "O -1.09 -1.93 3.13", "H 0.10 -0.40 5.05", "H 1.81 -0.65 4.54", "H 0.82 -2.05 5.07", "H -1.59 -2.00 2.24"], "nearest_atoms_of_the_slab": ["Ru 0.00 0.00 0.00", "Ru 1.36 -2.37 0.01", "Ru -1.39 -2.38 -0.05", "Ru -2.70 -0.03 -0.03", "Ru -4.03 -2.35 -0.02", "Ru 2.75 0.00 -0.04", "Ru 1.37 2.33 -0.03", "Ru 0.00 -4.71 -0.04", "Ru -1.35 2.34 -0.03", "Ru 4.07 -2.35 -0.03", "Ru -2.68 -4.68 -0.03", "Ru 2.72 -4.71 -0.03"]}}, "as_the_other_functionals_relaxed_it": {"rev-vdW-DF2": {"lattice_longer_by_percent": 0.5, "bond_from_its_O_to_Ru_ang": 2.31}, "vdW-DF2": {"lattice_longer_by_percent": 3.6, "binding": "1 of its O is bonded to 1 Ru of the surface.", "bond_from_its_O_to_Ru_ang": 2.52}}, "orbital_levels_from_the_vacuum_eV": {"about": "An empty level within 1.2 eV of the vacuum is left out.", "r²SCAN+rVV10": {"free_adsorbate": {"highest_filled": -7.95}}}, "runs_below": "They are those on the slab with its adsorbate, and any that ran out of memory. The references' had like inputs, and are left out with their warnings. The first steps were stopped after six on purpose, which the DFT code can call a failure.", "run_times": ["relaxations with a learned potential, and not DFT (73 atoms): 38 s on one shared H100.", "search for poses with the learned potential PET-MAD-S 1.6.0 and D3 (73 atoms): 1,004 s on 16 vCPUs (AMD EPYC).", "r²SCAN+rVV10 first steps from several poses in the DFT code, 3 runs (73 atoms): 407 to 833 s each on 8 vCPUs (AMD EPYC).", "r²SCAN+rVV10 relaxation, 3 runs (73 atoms): 155 to 521 s each on 8 vCPUs (AMD EPYC).", "r²SCAN+rVV10 single point, 3 runs (73 atoms): 439 to 864 s each on 8 vCPUs (AMD EPYC).", "rev-vdW-DF2 relaxation, 2 runs (73 atoms): 163 to 255 s each on 8 vCPUs (AMD EPYC).", "rev-vdW-DF2 single point, 2 runs (73 atoms): 112 to 137 s each on 8 vCPUs (AMD EPYC).", "vdW-DF2 relaxation, 2 runs (73 atoms): 368 to 428 s each on 8 vCPUs (AMD EPYC).", "vdW-DF2 single point, 2 runs (73 atoms): 119 to 122 s each on 8 vCPUs (AMD EPYC)."]}